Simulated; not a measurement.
{"formula": "K3Mn2O8", "space_group": "R-3m", "property": "magnetocrystalline anisotropy and orbital moments", "method": {"name": "r²SCAN with spin–orbit coupling, by second variation with a local stand-in for r²SCAN's exchange–correlation kernel in the spins' response", "program": "dft", "known_error": "On 20 ferromagnetic metals in our tests, given their measured structures and orders, it had the measured easy direction for 15 and the anisotropy constant within a factor of two for 10, but another order can reverse its sign."}, "notes": ["These values belong to the calculated collinear order, which may well not be the real one, and another order would have others.", "The finest k-mesh has 1,920 points, with 116 empty bands and a smearing of 0.1 eV.", "The remaining notes are on the crystal's structure and ground state.", "r²SCAN+U can choose the wrong magnetic order, or give one to a crystal that really has none."], "caution": "The crystal's structure or ground state is in some doubt; see the notes after the results.", "values": {"anisotropy_constant_MJ_per_m3": null}, "structure": {"cell": {"a": 5.724, "c": 21.168}, "sites": [["K", "3a", 0, 0, 0], ["K", "6c", 0, 0, 0.2036], ["Mn", "6c", 0, 0, 0.4077], ["O", "6c", 0, 0, 0.3316], ["O", "18h", 0.1536, 0.8464, 0.5663]], "relaxed_in": "r²SCAN+U (U = 1.7 eV on Mn)", "starting_structure": "a calculated one from the Materials Project"}, "ground_state": {"method": "r²SCAN+U", "program": "dft", "energy_above_hull_meV_per_atom": 41, "magnetic_order": "ferromagnetic", "kind_of_order_is_decided_in_this_method": false}, "notes_on_the_results": {"notes": ["None of the figures below is given as a value, since it is an oxide or a halide that comes out as a metal, which is often false and then spoils the anisotropy.", "Spin–orbit coupling is added to the collinear state by second variation. In r²SCAN the spin moments within atomic spheres are Mn 0.42 μB. This calculation leaves out the U, so its moments and gap differ from the ground state's. The net spin moment gives μ₀M = 0.06 T.", "The easiest direction comes out as [1 −1 −4]. Spins along [110] cost 0.0092 meV per magnetic atom more, and along [1 −1 0.06], the hardest, 0.0120. The barrier between the first two is K = 0.0148 MJ/m³, to within about 0.0046 from the k-points and their smearing. The order has less symmetry than the crystal, and these directions are for one of its domains.", "Orbital moments within atomic spheres, in second variation, with the spins along [1 −1 −4] and then along [110], and positive where parallel to the atom's spin: Mn −0.007 and −0.005 μB.", "The remaining notes are on the crystal's structure and ground state.", "The magnetic order is undecided, since the lowest states are too close to rank with confidence.", "In its magnetic order, a distortion strains the crystal by up to 0.2%, which is averaged out in the structure that is given.", "The crystal comes out as a metal with its U, which suits insulators: a U favours moments, and an order of charges or orbitals that would open a gap can be missed."]}, "run_times": {"this_property": ["r²SCAN single point with force-theorem magnetic anisotropy, 2 runs (13 atoms, 240 k-points, spin-polarised): 67 s and 12 min (1,920-point k-mesh for the non-self-consistent bands) on 16 vCPUs (AMD EPYC).", "pymatgen, Ewald sums of magnetic dipoles: 1 s on 4 vCPUs (AMD EPYC).", "Together these used 3.5 vCPU-hours."]}}